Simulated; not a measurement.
{"formula": "ZrCuSn2", "space_group": "P4/nmm", "property": "Bader charges", "method": {"name": "r²SCAN, with Bader's analysis of the density", "program": "our DFT code", "known_error": "In our tests on over 100 crystals, our DFT code's and VASP's mean charges of an element differed by 0.01 e in the median, and by about 0.3 e at most, in perchlorates, where our DFT code's match a calculation with all the electrons."}, "notes": ["A Bader charge is not an oxidation state: in a salt it's usually smaller, and in an alloy it also counts how the atoms share the space.", "Our own script averages the atoms' charges, and gives any maximum of the density on a bond between two like atoms of a non-metal or metalloid to those atoms.", "Electrons between the atoms, as in an electride, count as an atom's unless the density has a maximum there.", "The values leave out spin–orbit coupling."], "values": {"mean_charges_e": {"Zr": 1.38, "Cu": -0.36, "Sn": -0.51}, "mean_basin_volumes_Å3": {"Zr": 16.1, "Cu": 14.9, "Sn": 24.6}}, "structure": {"origin_choice": 2, "cell": {"a": 4.162, "c": 9.271}, "sites": [["Zr", "2c", 0.25, 0.25, 0.2489], ["Cu", "2a", 0.75, 0.25, 0], ["Sn", "2b", 0.75, 0.25, 0.5], ["Sn", "2c", 0.25, 0.25, 0.8289]], "relaxed_in": "r²SCAN", "starting_structure": "a calculated one from the Materials Cloud three-dimensional crystals database, as copied in the data set Massive Atomic Diversity"}, "ground_state": {"method": "r²SCAN", "program": "our DFT code", "energy_above_hull_meV_per_atom": 0, "magnetic_order": "none"}, "run_times": {"this_property": ["Our DFT code, r²SCAN single point with Bader charges (8 atoms, 576 k-points): 13 s on 4 vCPUs (AMD EPYC)."]}}